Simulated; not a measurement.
{"formula": "CrCoNi2", "space_group": "I-4m2", "property": "electric field gradients and quadrupole couplings", "method": {"name": "r²SCAN", "program": "our DFT code", "known_error": "In our tests on 74 crystals, none a known magnet or with a U, 83 quadrupole couplings lay typically 10% from the measured ones, but small ones can be far off, and in four salts with nearly degenerate d orbitals Fe's Mössbauer splittings were mostly 1.6 to 3 times too large."}, "notes": ["The gradients are for atoms at rest. Vzz is the tensor's principal value of largest size. A coupling is the size of eQVzz/h, for the isotope's tabulated quadrupole moment Q (Stone, IAEA, INDC(NDS)-0833, 2021). A site's number counts its element's sites in the structure's order.", "The gradients are those of the magnetic state, whose order, uneven filling of the orbitals or slight distortion can give a site a gradient or an asymmetry that the structure's symmetry forbids. Where it makes a site's atoms differ, the largest is given. An NQR line leaves out the hyperfine field of that order, which would split it.", "The remaining notes are on the crystal's structure and ground state.", "r²SCAN puts the magnetic metals Cr, Fe and Co too low in energy beside many of their compounds, so one that has been made can seem unstable, most of all where that element is among its competing phases.", "r²SCAN can give a metal moments that are too large, or that the real one lacks, and can choose the wrong order."], "caution": "Some of these results are doubtful; see the notes after them.", "structure": {"cell": {"a": 3.505, "c": 7.169}, "sites": [["Cr", "2a", 0, 0, 0], ["Co", "2c", 0, 0.5, 0.25], ["Ni", "2b", 0, 0, 0.5], ["Ni", "2d", 0, 0.5, 0.75]], "relaxed_in": "r²SCAN", "starting_structure": "a calculated one from the Alexandria database"}, "values": {"sites": {"Cr": {"Vzz_1e21_V_per_m2": -0.89, "asymmetry": 0.0, "isotope": "53Cr", "quadrupole_coupling_size_MHz": 3.23, "highest_NQR_line_MHz": 1.61}, "Co": {"Vzz_1e21_V_per_m2": -0.87, "asymmetry": 0.0, "Vzz_axis": "along c", "isotope": "59Co", "quadrupole_coupling_size_MHz": 8.8, "highest_NQR_line_MHz": 1.89}, "Ni1": {"Vzz_1e21_V_per_m2": -4.36, "asymmetry": 0.0, "isotope": "61Ni", "quadrupole_coupling_size_MHz": 17.1, "highest_NQR_line_MHz": 8.54}, "Ni2": {"Vzz_1e21_V_per_m2": 0.23, "asymmetry": 0.0, "isotope": "61Ni", "quadrupole_coupling_size_MHz": 0.888, "highest_NQR_line_MHz": 0.444}}}, "ground_state": {"method": "r²SCAN", "program": "our DFT code", "energy_above_hull_meV_per_atom": 110, "magnetic_order": "ferrimagnetic"}, "notes_on_the_results": {"notes": ["By Löwdin's projections, Co's d orbitals hold 7.77 electrons, and dxy + dx²−y² − (dxz + dyz)/2 − dz² is −0.05, with z along the axis of Vzz. These counts move charge from anions to cations, so they compare only between sites with like neighbours, and to about 0.03 electron. A positive imbalance makes Vzz more positive, but uneven p orbitals, which aren't counted, often outweigh it.", "The gradient at Ni1 and Ni2 is less sure than the known error says. In our repeats of gradients over 0.3 × 10²¹ V/m² that passed our other checks, our DFT code's and VASP's sizes differed by over a quarter at 17 of 48 sites of Ni and 12 of 44 of Ir, against 4% of all others.", "At Cr, Ni1 and Ni2, a coarser mesh of k-points may change the gradient by up to a quarter, or by 0.04 × 10²¹ V/m² where it is small."]}, "run_times": {"this_property": ["Our DFT code, r²SCAN single point with electric field gradients, 2 runs (4 atoms, spin-polarised): 85 s (9,216 k-points) and 3.3 min (23,328 k-points) on 16 vCPUs (AMD EPYC).", "Our DFT code, r²SCAN single point (4 atoms, 4,800 k-points, spin-polarised): 3.6 min on 4 vCPUs (AMD EPYC).", "Together these used 91 vCPU-minutes."]}}